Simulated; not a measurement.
{"formula": "Ba11Cd8Bi14", "space_group": "C2/m", "property": "electric field gradients and quadrupole couplings", "method": {"name": "r²SCAN+rVV10", "program": "dft", "known_error": "In our tests on 74 crystals, 83 quadrupole couplings of various elements lay typically 10% from the measured ones, and within 25% four times in five, though small ones can be far off."}, "notes": ["The gradients are for atoms at rest. Vzz is the tensor's principal value of largest size. A coupling is the size of eQVzz/h, for the isotope's tabulated quadrupole moment Q (Stone, IAEA, INDC(NDS)-0833, 2021, and for Bi arXiv:2503.19488). A site's number counts its element's sites in the structure's order. The gradients are calculated with harder PAW data than usual, which can change the gradients at elements other than Bi by about a tenth.", "Spin–orbit coupling is left out, which can move the gradients at and beside Bi. In our tests it moved some heavy elements' by next to nothing, and Bi's in Bi₂Se₃ by over half."], "caution": "Some of these results are doubtful; see the notes after them.", "structure": {"cell": {"a": 28.636, "b": 4.907, "c": 16.921, "beta": 91.47}, "sites": [["Ba", "2a", 0, 0, 0], ["Ba", "4i", 0.1181, 0, 0.163], ["Ba", "4i", 0.1553, 0, 0.9027], ["Ba", "4i", 0.2431, 0, 0.7082], ["Ba", "4i", 0.3543, 0, 0.4615], ["Ba", "4i", 0.4897, 0, 0.632], ["Cd", "4i", 0.0942, 0, 0.6895], ["Cd", "4i", 0.1214, 0, 0.3924], ["Cd", "4i", 0.2988, 0, 0.9594], ["Cd", "4i", 0.4406, 0, 0.1568], ["Bi", "4i", 0.0084, 0, 0.7902], ["Bi", "4i", 0.0586, 0, 0.524], ["Bi", "4i", 0.2271, 0, 0.4556], ["Bi", "4i", 0.2417, 0, 0.1153], ["Bi", "4i", 0.3518, 0, 0.2574], ["Bi", "4i", 0.3648, 0, 0.692], ["Bi", "4i", 0.4065, 0, 0.986]], "relaxed_in": "r²SCAN+rVV10", "starting_structure": "a calculated one from the Materials Project"}, "values": {"sites": {"Ba1": {"Vzz_1e21_V_per_m2": 3.84, "asymmetry": 0.81, "isotope": "137Ba", "quadrupole_coupling_size_MHz": 21.9, "highest_NQR_line_MHz": 12.1}, "Ba2": {"Vzz_1e21_V_per_m2": 3.14, "asymmetry": 0.59, "isotope": "137Ba", "quadrupole_coupling_size_MHz": 17.9, "highest_NQR_line_MHz": 9.45}, "Ba3": {"Vzz_1e21_V_per_m2": -5.64, "asymmetry": 0.99, "isotope": "137Ba", "quadrupole_coupling_size_MHz": 32.2, "highest_NQR_line_MHz": 18.5}, "Ba4": {"Vzz_1e21_V_per_m2": 5.79, "asymmetry": 0.86, "isotope": "137Ba", "quadrupole_coupling_size_MHz": 33.0, "highest_NQR_line_MHz": 18.5}, "Ba5": {"Vzz_1e21_V_per_m2": -0.98, "asymmetry": 0.76, "isotope": "137Ba", "quadrupole_coupling_size_MHz": 5.61, "highest_NQR_line_MHz": 3.06}, "Ba6": {"Vzz_1e21_V_per_m2": -2.87, "asymmetry": 0.55, "isotope": "137Ba", "quadrupole_coupling_size_MHz": 16.4, "highest_NQR_line_MHz": 8.6}, "Cd1": {"Vzz_1e21_V_per_m2": 0.89, "asymmetry": 0.43}, "Cd2": {"Vzz_1e21_V_per_m2": 13.5, "asymmetry": 0.14}, "Cd3": {"Vzz_1e21_V_per_m2": -4.79, "asymmetry": 0.87}, "Cd4": {"Vzz_1e21_V_per_m2": 5.33, "asymmetry": 0.29}, "Bi1": {"Vzz_1e21_V_per_m2": -23.6, "asymmetry": 0.1, "Vzz_axis": "along c", "isotope": "209Bi", "quadrupole_coupling_size_MHz": 241, "highest_NQR_line_MHz": 40.1}, "Bi2": {"Vzz_1e21_V_per_m2": -57.2, "asymmetry": 0.33, "Vzz_axis": "along b", "isotope": "209Bi", "quadrupole_coupling_size_MHz": 584, "highest_NQR_line_MHz": 96.4}, "Bi3": {"Vzz_1e21_V_per_m2": -94.7, "asymmetry": 0.22, "Vzz_axis": "at 89° to its shortest bond (to Bi)", "isotope": "209Bi", "quadrupole_coupling_size_MHz": 967, "highest_NQR_line_MHz": 160}, "Bi4": {"Vzz_1e21_V_per_m2": -12.8, "asymmetry": 0.08, "Vzz_axis": "at 90° to its shortest bond (to Cd)", "isotope": "209Bi", "quadrupole_coupling_size_MHz": 131, "highest_NQR_line_MHz": 21.8}, "Bi5": {"Vzz_1e21_V_per_m2": -28.1, "asymmetry": 0.27, "Vzz_axis": "at 78° to its shortest bond (to Cd)", "isotope": "209Bi", "quadrupole_coupling_size_MHz": 286, "highest_NQR_line_MHz": 47.4}, "Bi6": {"Vzz_1e21_V_per_m2": 31.4, "asymmetry": 0.94, "Vzz_axis": "along b", "isotope": "209Bi", "quadrupole_coupling_size_MHz": 320, "highest_NQR_line_MHz": 49.3}, "Bi7": {"Vzz_1e21_V_per_m2": -47.1, "asymmetry": 0.93, "Vzz_axis": "along b", "isotope": "209Bi", "quadrupole_coupling_size_MHz": 481, "highest_NQR_line_MHz": 74.2}}}, "ground_state": {"method": "r²SCAN+rVV10", "program": "dft", "energy_above_hull_meV_per_atom": 1, "magnetic_order": "none"}, "notes_on_the_results": {"notes": ["By Löwdin's projections, Bi2's p orbital along the axis of Vzz holds 1.42 electrons, and the two across it 1.26 each on average; Bi3's p orbital along the axis of Vzz holds 1.45 electrons, and the two across it 1.02 each on average; Bi7's p orbital along the axis of Vzz holds 1.39 electrons, and the two across it 1.31 each on average. These counts move charge from anions to cations, so they compare only between sites with like neighbours, and to about 0.03 electron. In our tests such counts followed large changes of a gradient, but not always those of about 10%.", "At Ba1, Ba2, Ba3, Ba4, Ba5, Ba6, Cd1, Cd2, Cd3 and Cd4, a coarser mesh of k-points may change the gradient by up to a quarter, or by 0.04 × 10²¹ V/m² where it is small.", "Where the asymmetry is near 1, Vzz's sign and axis say little.", "The remaining notes are on the crystal's structure and ground state.", "Spin–orbit coupling takes the ground state's density of states at the Fermi level from 0.12 to 0.08 per eV per atom."]}, "run_times": {"this_property": ["r²SCAN+rVV10 single point with electric field gradients (33 atoms, 135 k-points, 800 eV cutoff): 4.2 min on 32 vCPUs (Intel Xeon).", "r²SCAN+rVV10 single point with electric field gradients (33 atoms, 60 k-points, 800 eV cutoff): 4.3 min on 16 vCPUs (Intel Xeon).", "r²SCAN+rVV10 single point (33 atoms, 80 k-points): 78 s on 16 vCPUs (AMD EPYC).", "Together these used 3.7 vCPU-hours."]}}